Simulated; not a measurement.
{"step": "AlCl* + H* → Al* + HCl*", "face": "Cu(111)", "about": "Part of a network of reactions for the thermal atomic layer deposition of Cu on itself. The slab was cut from the crystal at rev-vdW-DF2's lattice (a = 3.608 Å), and is 6.2 Å thick, with its lowest 50% of atoms held. In rev-vdW-DF2's tests of this slab with Cl, CO and an adatom, a finer k-mesh than the energies' moved an energy of adsorption by up to 0.02 eV (1.4%), a wider cell (where the site was the same) by 0.03 eV (2.2%), and more held layers by 0.04 eV (3.0%), where the percentages are of those energies' mean size.", "method": "Plane-wave PAW DFT in our DFT code. rev-vdW-DF2 made the structures and vibrations, from starts that learned potentials proposed, and r²SCAN+rVV10, optB88-vdW and RPBE are single points on those structures. optB88-vdW is close kin to rev-vdW-DF2, so their agreement shows little, and RPBE has no dispersion, so it binds large fragments too weakly. A star marks what is adsorbed. Each fragment is alone in its cell on a clean face, where a film that grows is crowded and rough. Energies are electronic, with no zero-point energy unless they say so. The slab is Cu64, with its lowest 32 atoms held, in a cell of 0.90 nm² by 22.5 Å, with a dipole correction. Its k-mesh is 2×2 shifted for structures and 4×4 shifted for energies, which are extrapolated from a Gaussian smearing of 0.2 eV. Each energy had a search for lower electronic states. rev-vdW-DF2's also tested for a magnet, and the other methods have spin only where it found one. Wavenumbers are with the slab held still, so by the reduced mass the stretch of a bond to one of its atoms is too low, by up to about half where that atom is much the lighter. Reactants and products are each at their lowest found, and apart, from runs that aren't among those timed here. Atoms count as bonded within 1.22 times the sum of their covalent radii plus 0.1 Å, and hollows of different stacking aren't told apart.", "search": "The learned potential PET-MAD began 18 scans and 40 guesses with the bonds half made, and refined the lowest. Another learned potential climbed from 32 copies of the lowest tops. DFT tried 2 of the lowest paths, and a lower one may exist. Moves between sites and conformers are taken to be faster than the step. One calculator jumped between all these structures, which is the likely cause of any warning on its trajectory's energy.", "known_errors": ["Against 15 barriers of small molecules on Ru, Rh, Ir and NiAl, derived from measurements (three are those of functionals that match molecular beams, one of them RPBE), the mean absolute error was 0.41 eV (46% of the mean size) in rev-vdW-DF2, 0.50 (55%) in r²SCAN+rVV10, 0.35 (39%) in optB88-vdW and 0.16 (18%) in RPBE. On average rev-vdW-DF2 put the 7 from the gas 0.56 eV (77%) too low, the 5 splittings on the surface 0.29 eV (31%) too low and the 3 recombinations 0.28 eV (22%) too high. In rev-vdW-DF2, 29 differences between them of over 0.2 eV (0.87 on average) were 58% off, and 86% had the right sign. So rev-vdW-DF2 missed our pass mark (0.2 eV and 25%, with differences under 50% off and 85% right in sign). RPBE met it. Trends between faces are barely tested. No measured case had a halogen, a precursor or a large ligand, or was on Mo or a silicide.", "In all 26 whole reactions that were checked against tabulated enthalpies (of metal halides, carbonyls and RuO₄), all four methods put the way from the gaseous precursor to the film too far uphill, by a mean 1.6 to 1.9 eV a molecule (47% to 57% of the mean size). Their spread doesn't show this error, and how it's shared among the steps is unknown.", "A random 162 steps were searched again on PET-MAD alone, about three times as hard and from another seed. In rev-vdW-DF2 its top was over 0.1 eV lower (about 14% of a typical barrier) in 24, and that much higher in 11. Only 10 of the lower ones were converged saddles that lead to the products, and those were at most 0.5 eV lower.", "As a test of the program alone, VASP made r²SCAN+rVV10 single points on the same structures for 1099 steps of smaller fragments without spin. Its barriers differed from our DFT code's by a mean 0.004 eV (0.6% of their mean size), and by at most 0.03."], "outcome": "On the lowest proposed path DFT couldn't converge this step's saddle, so the barrier is only an estimate, which may be too high or too low. The top is no stationary point: DFT relaxed it with its reacting coordinates held where PET-MAD's path was highest, and with springs on any other bond within the adsorbate that was about to part. ", "reaction_energy_eV": {"rev-vdW-DF2": 1.99, "r²SCAN+rVV10": 2.31, "optB88-vdW": 1.98, "RPBE": 2.06, "range": "0.33 eV, 16% of their mean size (0.33 eV without RPBE)", "signs": "agree"}, "in_rev-vdW-DF2": {"apart": {"AlCl*": "Al to 3 Cu", "H*": "H to 3 Cu", "Al*": "Al to 3 Cu", "HCl*": "no bond to the slab"}, "at_the_top": {"bonds_to_the_slab_Å": {"Al1–Cu(s)": [2.42, 2.43, 2.43]}, "own_bonds_Å": {"Cl2–H3": 1.31}, "bader_charge_e": 0.74, "bader_charges_e": {"Al1": 0.83, "Cl2": -0.33, "H3": 0.24}, "work_function_eV": {"clean": 5.02, "with_it": 5.02}, "d_band_centre_of_the_bonded_atoms_when_clean_eV": -2.44, "largest_move_of_a_slab_atom_Å": 0.06, "wavenumbers_cm-1": "107i 92i 20 25 57 113 115 238 2506"}}, "notes": ["In rev-vdW-DF2, r²SCAN+rVV10, optB88-vdW, RPBE the top lies below the reactants or the products, so the barrier is only the rise to the higher of those."], "run_times": ["a search for a fragment's poses with the learned potential PET-MAD (66 atoms): 114 s on 16 vCPUs (AMD EPYC).", "a search for a step's saddles with the learned potential PET-MAD (67 atoms): 1,358 s on 16 vCPUs (AMD EPYC).", "rev-vdW-DF2 search for a saddle and its ends in our DFT code, with the learned potential PET-MAD choosing the steps (67 atoms): 6,191 s on 16 vCPUs (Intel Xeon).", "rev-vdW-DF2 relaxation of a slab in our DFT code (64 atoms): 33 s on 16 vCPUs (AMD EPYC).", "rev-vdW-DF2 single point on a slab in our DFT code, with a search for lower electronic states, 3 runs (64 to 67 atoms): 61 to 608 s each on 16 vCPUs (AMD EPYC, Intel Xeon).", "r²SCAN+rVV10 single point on a slab in our DFT code, with a search for lower electronic states, 2 runs (64 to 67 atoms): 156 to 224 s each on 16 vCPUs (AMD EPYC).", "optB88-vdW single point on a slab in our DFT code, with a search for lower electronic states, 2 runs (64 to 67 atoms): 51 to 57 s each on 16 vCPUs (AMD EPYC).", "RPBE single point on a slab in our DFT code, with a search for lower electronic states, 2 runs (64 to 67 atoms): 42 to 180 s each on 16 vCPUs (AMD EPYC, Intel Xeon).", "searches for saddles and their ends with a learned potential, and not DFT (67 atoms): 45 s on one shared H100.", "rev-vdW-DF2 force constants of an adsorbate by finite differences in our DFT code (67 atoms): 895 s on 16 vCPUs (Intel Xeon)."]}